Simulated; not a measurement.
{"formula": "NaInGeS4", "space_group": "Cmcm", "property": "Bader charges", "method": {"name": "r²SCAN+rVV10, with Bader's analysis of the density", "program": "our DFT code", "known_error": "In our tests on over 100 crystals, our DFT code's and VASP's mean charges of an element differed by 0.01 e in the median, and by about 0.3 e at most, in perchlorates, where our DFT code's match a calculation with all the electrons."}, "notes": ["Sites are numbered by element in the order of the structure's list, and are given only where an element's atoms differ by 0.05 e or more.", "A Bader charge is not an oxidation state: in a salt it's usually smaller, and in an alloy it also counts how the atoms share the space.", "Our own script averages the atoms' charges, and gives any maximum of the density on a bond between two like atoms of a non-metal or metalloid to those atoms.", "The remaining notes are on the crystal's structure and ground state.", "The gap in r²SCAN+rVV10 is typically 20 to 30% too narrow, by our tests."], "values": {"mean_charges_e": {"Na": 0.86, "In": 1.37, "Ge": 1.47, "S": -0.93}, "charges_of_unlike_sites_e": {"S1": -0.89, "S2": -0.96}, "mean_basin_volumes_Å3": {"Na": 9.1, "In": 19.0, "Ge": 12.8, "S": 31.4}}, "structure": {"cell": {"a": 7.63, "b": 11.706, "c": 7.464}, "sites": [["Na", "4a", 0, 0, 0], ["In", "4c", 0, 0.3625, 0.25], ["Ge", "4c", 0, 0.6402, 0.25], ["S", "8f", 0, 0.241, 0.5195], ["S", "8g", 0.2241, 0.5178, 0.25]], "relaxed_in": "r²SCAN+rVV10", "starting_structure": "a calculated one from the Alexandria database"}, "ground_state": {"method": "r²SCAN+rVV10", "program": "our DFT code", "energy_above_hull_meV_per_atom": 34, "magnetic_order": "none"}, "run_times": {"this_property": ["Our DFT code, r²SCAN+rVV10 single point with Bader charges (14 atoms, 128 k-points): 36 s on 4 vCPUs (Intel Xeon)."]}}